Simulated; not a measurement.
{"formula": "AlTi2VO6", "space_group": "P1", "property": "magnetic ordering temperature, exchange couplings and magnons", "method": {"name": "r²SCAN+U (U = 1.4 eV on Ti and 1 eV on V) fit to collinear orders' energies, with a classical Monte Carlo", "program": "The DFT code and UppASD 6.0.2", "known_error": "On oxides and fluorides with a U it was mostly too low, and came within a quarter of the measured ordering temperature for 7 of 9 in our first test but only 1 of 11 in a second, where it gave 0.1 to 2 times the measured one, and it was far too high for a ferromagnetic iodide."}, "notes": ["These values belong to the calculated collinear order, which may well not be the real one, and another order would have others.", "The couplings are from the energies of collinear orders, with the relaxed crystal held. 24 runs were made, in cells of up to 40 atoms. The k-meshes have 48 to 90 points.", "The magnons are from linear spin-wave theory without anisotropy.", "The Curie–Weiss temperature is much rougher than an ordering temperature, and can have the wrong sign where couplings compete.", "A coupling's neighbours are the number of such pairs that an atom of its first site has, on average.", "With a U the couplings and magnons may still be too strong. Classical spins order too low, which can hide that in the temperature.", "An element's sites are numbered as they come in the structure.", "The remaining notes are on the crystal's structure and ground state.", "In our tests on oxides, the gap in r²SCAN with a U missed measured ones by 0.5 eV on average, and was about as often too wide as too narrow.", "r²SCAN+U can choose the wrong magnetic order, or give one to a crystal that really has none.", "With a U, an order of the d orbitals can distort a crystal far more than it really does."], "caution": "Some of these results are doubtful; see the notes after them.", "values": {"neel_temperature_K": 60, "mean_field_temperature_K": 358, "curie_weiss_temperature_K": -233, "model_keeps_the_order": true, "magnon_bandwidth_meV": 183, "fastest_magnon_speed_km_per_s": 13, "slowest_magnon_speed_km_per_s": 2.5, "mean_spins_with_what_they_induce_μB": {"Ti1": 1.0, "V": 3.0}, "chief_couplings": [{"pair": "Ti1–V", "distance_Å": 2.72, "neighbours": 1, "spins": "opposed", "J_meV": -79.4}, {"pair": "Ti1–V", "distance_Å": 3.43, "neighbours": 1, "spins": "parallel", "J_meV": 4.9}, {"pair": "Ti1–V", "distance_Å": 3.43, "neighbours": 1, "spins": "parallel", "J_meV": 2.3}, {"pair": "Ti1–V", "distance_Å": 3.46, "neighbours": 1, "spins": "opposed", "J_meV": -6.1}, {"pair": "V–V", "distance_Å": 5.05, "neighbours": 2, "spins": "opposed", "J_meV": 1.7}, {"pair": "V–V", "distance_Å": 5.39, "neighbours": 2, "spins": "opposed", "J_meV": -3.6}, {"pair": "V–V", "distance_Å": 5.41, "neighbours": 2, "spins": "parallel", "J_meV": -5.9}, {"pair": "Ti1–Ti1", "distance_Å": 5.41, "neighbours": 2, "spins": "parallel", "J_meV": 3.5}]}, "structure": {"cell": {"a": 5.04, "b": 5.042, "c": 5.385, "alpha": 62.12, "beta": 89.85, "gamma": 60.13}, "sites": [["Al", "1a", 0, 0, 0], ["Ti", "1a", 0.3008, 0.4037, 0.8977], ["Ti", "1a", 0.7986, 0.4038, 0.3943], ["V", "1a", 0.4975, 0.0058, 0.4958], ["O", "1a", 0.0743, 0.1934, 0.197], ["O", "1a", 0.1865, 0.2, 0.7135], ["O", "1a", 0.3878, 0.5391, 0.1982], ["O", "1a", 0.6106, 0.4792, 0.7167], ["O", "1a", 0.736, 0.8741, 0.199], ["O", "1a", 0.9079, 0.903, 0.712]], "relaxed_in": "r²SCAN+U (U = 1.4 eV on Ti and 1 eV on V)", "starting_structure": "a calculated one from the Alexandria database"}, "ground_state": {"method": "r²SCAN+U", "program": "dft", "energy_above_hull_meV_per_atom": 37, "magnetic_order": "antiferromagnetic"}, "notes_on_the_results": {"notes": ["They are fitted to E = −Σ J e·e over pairs of unit vectors, so a positive J favours parallel spins. There are 16 couplings, out to 5.4 Å, which take in those of longer bonds. Of the couplings, 8 are too small to tell from none, and taken as none. The fit misses the energies by 1.1 meV per spin, where those energies span 95 meV per spin. With only 7 of the couplings it misses by 2.9, so the others may be standing in for something else, and the results are rough.", "All of one atom's couplings add up to: Ti1 +99.6, V +84.7 meV. In such a sum each counts as positive where it favours this order. In the model, parallel spins lie 87 meV per spin above this order, with the structure held.", "In the model this order is stable against every small turn, so no spiral, canting or other order lies lower.", "With the same couplings, quantum spins that all had one S would have mean-field and Curie–Weiss temperatures (S + 1)/S times as large as these classical ones. But the model's moments differ in size, and if the real spins do too, no such factor holds.", "Once relaxed, the crystal with parallel spins lies only 7.5 meV per spin above this order, which is far less than in the model. So that state has another structure or other moments, which the model leaves out.", "The remaining notes are on the crystal's structure and ground state.", "The crystal's structure is within 0.1 Å of space group R3.", "The crystal's relaxation began in space group R3 with 10 atoms in the primitive cell, and didn't keep that symmetry."]}, "run_times": {"this_property": ["r²SCAN+U single point, 24 runs (spin-polarised): from 27 s (20 atoms, 90 k-points) to 7.2 min (40 atoms, 48 k-points) on 16 vCPUs (AMD EPYC), summing to 50 min.", "UppASD, classical Heisenberg Monte Carlo temperature scan with the model's ground state and spin waves (4 spins and 16 couplings per cell, supercells of some thousands of spins): 20 s on 16 vCPUs (AMD EPYC).", "Together these used 13 vCPU-hours."]}}